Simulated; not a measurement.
{"formula": "Fe7Pt6", "space_group": "R-3m", "property": "Bader charges", "method": {"name": "r²SCAN, with Bader's analysis of the density", "program": "our DFT code", "known_error": "In our tests on over 100 crystals, our DFT code's and VASP's mean charges of an element differed by 0.01 e in the median, and by about 0.3 e at most, in perchlorates, where our DFT code's match a calculation with all the electrons."}, "notes": ["Sites are numbered by element in the order of the structure's list, and are given only where an element's atoms differ by 0.05 e or more.", "A Bader charge is not an oxidation state: in a salt it's usually smaller, and in an alloy it also counts how the atoms share the space.", "Our own script averages the atoms' charges, and gives any maximum of the density on a bond between two like atoms of a non-metal or metalloid to those atoms.", "Electrons between the atoms, as in an electride, count as an atom's unless the density has a maximum there.", "The values leave out spin–orbit coupling.", "The remaining notes are on the crystal's structure and ground state.", "r²SCAN puts the magnetic metals Cr, Fe and Co too low in energy beside many of their compounds, so one that has been made can seem unstable, most of all where that element is among its competing phases.", "r²SCAN can give a metal moments that are too large, or that the real one lacks, and can choose the wrong order."], "structure": {"cell": {"a": 4.832, "c": 26.088}, "sites": [["Fe", "3a", 0, 0, 0], ["Fe", "18h", 0.1659, 0.8341, 0.7439], ["Pt", "6c", 0, 0, 0.1673], ["Pt", "6c", 0, 0, 0.3458], ["Pt", "6c", 0, 0, 0.4513]], "relaxed_in": "r²SCAN", "starting_structure": "a calculated one from the Open Quantum Materials Database"}, "values": {"mean_charges_e": {"Fe": 0.48, "Pt": -0.56}, "charges_of_unlike_sites_e": {"Fe1": 0.36, "Fe2": 0.5, "Pt1": -0.44, "Pt2": -0.66, "Pt3": -0.57}, "mean_basin_volumes_Å3": {"Fe": 10.1, "Pt": 17.6}}, "ground_state": {"method": "r²SCAN", "program": "our DFT code", "energy_above_hull_meV_per_atom": 129, "magnetic_order": "ferromagnetic"}, "run_times": {"this_property": ["Our DFT code, r²SCAN single point with Bader charges (13 atoms, 500 k-points, spin-polarised): 43 s on 16 vCPUs (AMD EPYC)."]}}